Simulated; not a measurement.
{"formula": "VS2F5", "space_group": "P1", "property": "plasma frequency and Fermi velocity", "method": {"name": "r²SCAN+U+rVV10 (U = 1 eV on V)", "program": "The DFT code and BoltzTraP2 26.3.1", "known_error": "In our tests on 28 metals, its plasma frequencies missed the measured ones by 13% in the median and were mostly too high, most of all in the magnets Fe and FeSn, at 1.7 and 2.6 times the measured."}, "notes": ["BoltzTraP2 interpolated the bands from 12854 irreducible k-points. The sums over the Fermi surface are at 300 K, without spin–orbit coupling. The plasma frequency is Drude's, unscreened. All electrons are taken to have one mean free path λ, which isn't calculated. Correlations that make electrons heavier are left out.", "These figures depend on the U, and this method can leave a real Mott insulator metallic.", "These are the figures of the magnetic order that is given, and can change much with that order.", "The remaining notes are on the crystal's structure and ground state.", "r²SCAN+U+rVV10 can choose the wrong magnetic order, or give one to a crystal that really has none.", "A U can give moments to a compound with one d electron that really has none, as it does the metal SrVO₃, and VO₂, whose ions really pair."], "caution": "Some of these results are doubtful; see the notes after them.", "structure": {"cell": {"a": 3.857, "b": 5.952, "c": 6.186, "alpha": 71.76, "beta": 74.06, "gamma": 75.18}, "sites": [["V", "1a", 0, 0, 0], ["S", "1a", 0.5135, 0.4983, 0.5061], ["S", "1a", 0.7648, 0.6682, 0.5996], ["F", "1a", 0.1111, 0.6864, 0.0672], ["F", "1a", 0.1152, 0.0607, 0.6925], ["F", "1a", 0.5009, 0.9978, 0.0088], ["F", "1a", 0.8513, 0.9341, 0.3677], ["F", "1a", 0.8778, 0.2956, 0.0249]], "relaxed_in": "r²SCAN+U+rVV10 (U = 1 eV on V)", "starting_structure": "a calculated one from the Alexandria database"}, "values": {"plasma_frequency_eV": 2.42, "rms_fermi_velocity_1e5_m_per_s": 2.78, "resistivity_times_mean_free_path_1e-16_ohm_m2": 53.0, "lowest_plasma_frequency_eV": 0.06, "highest_plasma_frequency_eV": 4.18, "resistivity_times_mean_free_path_along_best_axis_1e-16_ohm_m2": 18.6, "resistivity_times_mean_free_path_along_worst_axis_1e-16_ohm_m2": null}, "ground_state": {"method": "r²SCAN+U+rVV10", "program": "dft", "energy_above_hull_meV_per_atom": 137, "magnetic_order": "antiferromagnetic"}, "notes_on_the_results": {"notes": ["The plasma frequency is 4.18 eV along a, 0.19 at 15° from b and 0.06 normal to the ab plane, with a root mean square of 2.42. On their own k-mesh, these sums have 0.46 states per eV and atom at the Fermi level.", "The resistivity times λ is 18.6 × 10⁻¹⁶ Ω m² along a, 348 at 15° from b and 13000 normal to the ab plane, with a harmonic mean of 53.0. A product of over 999 isn't given as a value, since it is only rough, and the k-mesh's noise can make it far too low.", "These figures aren't quite converged: between the two densest k-meshes that were used, the lowest, the middle and the highest plasma frequency differ by 0.01, 0.01 and 0.19 eV, and their root mean square by 5%.", "A plasma frequency under 0.2 eV may be mostly the k-mesh's noise.", "Its free electrons move almost only along one direction. Such a metal often opens a gap by a Peierls distortion, which needs a larger cell or less symmetry than the relaxation allows.", "The remaining notes are on the crystal's structure and ground state.", "The crystal comes out as a metal with its U, which suits insulators: a U favours moments, and an order of charges or orbitals that would open a gap can be missed."]}, "run_times": {"this_property": ["r²SCAN+U+rVV10 single point with band energies, 50 runs (32 atoms, 224 k-points, spin-polarised): from 3.1 min (bands at 74 k-points) to 9.5 min (bands at 454 k-points) on 16 vCPUs (AMD EPYC), summing to 5.7 h.", "BoltzTraP2, band interpolation and Boltzmann transport, 4 runs (32 atoms): from 4 s (16 bands, 74 irreducible k-points) to 17 s (16 bands, 1,616 irreducible k-points) on 4 vCPUs (AMD EPYC), summing to 32 s.", "BoltzTraP2, band interpolation and Boltzmann transport, 2 runs (32 atoms, 16 bands): 78 s (4,538 irreducible k-points) and 9.4 min (12,854 irreducible k-points) on 32 vCPUs.", "Together these used 97 vCPU-hours."]}}